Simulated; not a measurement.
{"formula": "Sr5SnSe6", "space_group": "C2/m", "property": "lattice thermal conductivity", "of": {"temperature_K": 300}, "method": {"name": "the phonons' Boltzmann equation with three-phonon, four-phonon and isotope scattering, and wave-like tunnelling between branches, on forces from r²SCAN+rVV10", "program": "The DFT code, phono3py 4.13 and FourPhonon 1.3, with our own scripts for the force constants", "known_error": "In our test of r²SCAN near 300 K on 44 crystals that are bonded in three dimensions, it lay typically 13% above single crystals' measured values and 50% above polycrystals', and one in ten was off by a factor of 2."}, "notes": ["The crystal is taken as perfectly ordered, and any mixing of its elements on one kind of site, as in a solid solution, would usually lower the conductivity, and greatly if their masses differ widely.", "The conductivity is a mean over directions, for the perfect lattice as it is at 0 K, whether or not that survives to this temperature.", "The force constants were fitted to the forces in 118 randomly displaced supercells, with Born charges found by perturbation theory with r²SCAN.", "The strongest bonds set the cubic forces' share, which says little of a loosely held atom.", "The carriers' medians are weighted by the heat that each mode carries, and that of the free path needn't be the product of the other two. These medians follow whichever modes still carry the heat, so more scattering can raise them.", "Branches are counted from the lowest at each wavevector.", "The phonons' mesh has 810 wavevectors, and a listed mode's share of the heat is that of all its equivalent wavevectors together. The modes nearest Γ also stand for the longer waves that the mesh misses, so their shares, and those of the lowest frequencies, depend on the mesh. The four-phonon rates are sampled at random, so the lifetime and share of a mode that is scattered mostly that way can be far off.", "Tunnelling between branches is in the conductivity, and is left out of the shares of the heat and of the medians.", "This cell is nearly made up of copies of a smaller one, whose branches it folds together, so tunnelling's share isn't settled. In our test, on structures that a learned potential relaxed and with its forces, practically pure MgO, Si and AlN in cells of 16 to 64 atoms got 11 to 25% less conductivity than in their own cells, and up to 22% of it counted as tunnelling, against under 1%.", "An element's sites are numbered in the order in which the structure lists them.", "Wavevectors q are in the reciprocal axes of the conventional cell. After ≡ comes the shortest equivalent one.", "The values leave out spin–orbit coupling.", "The remaining notes are on the crystal's structure and ground state.", "The gap in r²SCAN+rVV10 is typically 20 to 30% too narrow, by our tests."], "values": {"conductivity_W_per_m_K": 3.2, "conductivity_by_axis_W_per_m_K": {"a": 3.3, "b": 3.1, "c": 3.4}, "principal_conductivities_W_per_m_K": [3.1, 3.2, 3.4], "isotopically_pure_conductivity_W_per_m_K": 3.3, "conductivity_in_100_nm_grains_W_per_m_K": 2.5, "conductivity_by_axis_within_one_100_nm_grain_W_per_m_K": {"a": 2.6, "b": 2.3, "c": 2.6}, "frequency_below_which_heat_is_carried_in_100_nm_grains_cm-1": {"50%": 79, "90%": 143}, "percent_of_heat_by_the_lowest_three_branches_in_100_nm_grains": 40, "lattice_thermal_diffusivity_mm2_per_s": 2.4, "isochoric_heat_capacity_MJ_per_m3_K": 1.35, "heat_carriers": {"median_free_path_nm": 15, "median_speed_km_per_s": 2.0, "median_lifetime_ps": 7.5, "percent_of_heat_capacity_that_carries_half_the_heat": 2.2}, "frequency_below_which_heat_is_carried_cm-1": {"50%": 47, "90%": 130}, "percent_of_heat_by_frequency_cm-1": {"0 to 20": 13, "20 to 40": 28, "40 to 60": 13, "60 to 80": 8, "80 to 100": 18, "100 to 120": 9, "120 to 140": 4, "140 to 160": 3, "over 160": 5}, "percent_of_heat_by_branch": {"1": 33, "2": 12, "3": 9, "4": 0, "5": 0, "6": 1, "7 to 36": 44}, "modes_that_carry_the_most_heat": [{"branch": 1, "at": "q = (0, 1/5, 0)", "equivalent_wavevectors": 2, "frequency_cm-1": 10, "speed_km_per_s": 2.0, "lifetime_ps": 240, "percent_of_heat": 1.9}, {"branch": 1, "at": "q = (1/9, 1/5, 0)", "equivalent_wavevectors": 4, "frequency_cm-1": 15, "speed_km_per_s": 2.1, "lifetime_ps": 120, "percent_of_heat": 1.8}, {"branch": 1, "at": "q = (0, 1/5, 1/9)", "equivalent_wavevectors": 4, "frequency_cm-1": 15, "speed_km_per_s": 2.1, "lifetime_ps": 120, "percent_of_heat": 1.7}, {"branch": 2, "at": "q = (1/9, 0, −1/9)", "equivalent_wavevectors": 2, "frequency_cm-1": 12, "speed_km_per_s": 2.0, "lifetime_ps": 190, "percent_of_heat": 1.4}, {"branch": 1, "at": "q = (1/9, 0, −1/9)", "equivalent_wavevectors": 2, "frequency_cm-1": 12, "speed_km_per_s": 2.0, "lifetime_ps": 180, "percent_of_heat": 1.4}, {"branch": 3, "at": "q = (1/9, 0, 0)", "equivalent_wavevectors": 2, "frequency_cm-1": 20, "speed_km_per_s": 3.9, "lifetime_ps": 46, "percent_of_heat": 1.3}, {"branch": 3, "at": "q = (0, 0, 1/9)", "equivalent_wavevectors": 2, "frequency_cm-1": 20, "speed_km_per_s": 3.9, "lifetime_ps": 45, "percent_of_heat": 1.3}, {"branch": 1, "at": "q = (1/9, 1/5, 1/9)", "equivalent_wavevectors": 4, "frequency_cm-1": 20, "speed_km_per_s": 1.9, "lifetime_ps": 120, "percent_of_heat": 1.2}], "heat_capacity_weighted_anharmonic_linewidth_percent_of_frequency": 3.2, "that_linewidth_without_four_phonon_scattering_percent": 2.1, "cubic_forces_at_classical_thermal_displacements_percent_of_harmonic": 20, "four_phonon_percent_of_heat_carrying_phonons_scattering": 21, "tunnelling_percent_of_conductivity": null}, "structure": {"cell": {"a": 7.608, "b": 13.177, "c": 7.607, "beta": 109.46}, "sites": [["Sr", "2a", 0, 0, 0], ["Sr", "4g", 0, 0.3343, 0], ["Sr", "4h", 0, 0.1669, 0.5], ["Sn", "2d", 0, 0.5, 0.5], ["Se", "4i", 0.2522, 0, 0.7477], ["Se", "8j", 0.2479, 0.3349, 0.7483]], "relaxed_in": "r²SCAN+rVV10", "starting_structure": "a calculated one from the Alexandria database"}, "ground_state": {"method": "r²SCAN+rVV10", "program": "dft", "energy_above_hull_meV_per_atom": 24, "magnetic_order": "none"}, "notes_on_the_results": {"notes": ["The direction of the lowest principal value lies along b.", "The conductivity would be 32% higher without four-phonon scattering, and 1% lower in the relaxation-time approximation.", "Our own correction for the longest sound waves, which phono3py's mesh samples poorly, gives 7% of the conductivity.", "The grains' walls are taken to scatter every phonon. The conductivity in grains includes 0.41 W/(m K) of tunnelling, which was calculated again with the walls' scattering added to the modes' widths. The values by axis within one grain include tunnelling.", "Tunnelling isn't calculated again for the mean values without four-phonon scattering and with one isotope of each element, but is held at 0.41 W/(m K).", "By the fitted force constants, the lowest optical mode at Γ is 58 cm⁻¹, with 61% of its kinetic energy on Sn, 24% on Se (22% on Se2) and 15% on Sr; and the lowest mode of the waves that double the cell, at the zone-boundary point q = (1, 0, 0) ≡ (0, 1, 0), is 49 cm⁻¹, with 57% of its kinetic energy on Sn, 22% on Sr (12% on Sr1) and 21% on Se (11% on Se1). A mode can be low because its atoms are heavy, so these shares needn't show which atom is held most loosely.", "A separate calculation of its harmonic spectrum, by frozen waves, found no imaginary mode at its own wavevectors."]}, "run_times": {"this_property": ["Drawing of randomly displaced supercells: 1 s on 4 vCPUs (Intel Xeon).", "r²SCAN+rVV10 single point, 122 runs: from 6 s (36 atoms, 6 k-points) to 35 s (60 atoms, 12 k-points) on 16 vCPUs, summing to 34 min.", "r²SCAN DFPT permittivity and Born charges with their ground state (12 atoms, 36 k-points, further k-points of its own for the field's response): 20 s on 16 vCPUs (AMD EPYC).", "phono3py and FourPhonon, phonon Boltzmann transport with three-phonon scattering and randomly sampled four-phonon processes, after a fit of force constants to given forces (12 atoms, 810 three-phonon q-points): 6.7 min on 16 vCPUs (AMD EPYC).", "Together these used 11 vCPU-hours."]}}